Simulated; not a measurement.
{"formula": "LiB3O5", "space_group": "Pna2_1", "property": "relaxed structure and ground state", "method": {"name": "PBEsol", "program": "dft", "in_general": "The crystal is relaxed with density functional theory in a plane-wave PAW code, using PBEsol, a GGA functional, with spin. DFT starts from a learned potential's guess (PET-MAD or PET-OMat) where that lies near the starting structure, and from the starting structure too where the guess goes far. A few collinear magnetic orders are tried wherever a moment survives, and the relaxation keeps the starting symmetry unless such an order lowers it. All this is at 0 K, for perfectly ordered crystals, without zero-point energy, spin–orbit coupling, a Hubbard U or long-range dispersion forces."}, "values": {"volume_Å3_per_atom": 8.94, "density_g_per_cm3": 2.46, "formation_energy_eV_per_atom": -2.478, "band_gap_eV": 6.36, "least_direct_gap_eV": 6.36, "magnetic_order": "none"}, "structure": {"cell": {"a": 8.381, "b": 7.348, "c": 5.224}, "sites": [["Li", "4a", 0.0821, 0.0683, 0], ["B", "4a", 0.0087, 0.6645, 0.1338], ["B", "4a", 0.1575, 0.7473, 0.7577], ["B", "4a", 0.1942, 0.441, 0.939], ["O", "4a", 0.0583, 0.7986, 0.96], ["O", "4a", 0.0835, 0.5017, 0.1372], ["O", "4a", 0.1162, 0.2927, 0.7917], ["O", "4a", 0.161, 0.8726, 0.5633], ["O", "4a", 0.241, 0.5885, 0.759]], "relaxed_in": "PBEsol", "starting_structure": "a measured one from the Crystallography Open Database", "before_relaxation": {"space_group": "Pna2_1", "cell": {"a": 8.444, "b": 7.378, "c": 5.142}, "sites": [["Li", "4a", 0.0872, 0.0667, 0], ["B", "4a", 0.0097, 0.6643, 0.1448], ["B", "4a", 0.1571, 0.7485, 0.7651], ["B", "4a", 0.1943, 0.4432, 0.9481], ["O", "4a", 0.0581, 0.7978, 0.9694], ["O", "4a", 0.0865, 0.5044, 0.152], ["O", "4a", 0.1161, 0.2954, 0.8008], ["O", "4a", 0.1613, 0.8748, 0.5707], ["O", "4a", 0.2388, 0.5903, 0.7646]]}}, "measured": ["Measured at 293 K: a = 8.444 Å, b = 7.378 Å and c = 5.142 Å (Acta Crystallographica B, 1997; COD 2101954). The relaxed volume is 0.4% larger. In the measured cell, the relaxed fractional coordinates put every atom within 0.07 Å of its measured place."], "notes_on_the_results": {"notes": ["Relaxed LiB₃O₅: space group Pna2_1, 36 atoms in the primitive cell, 8.94 Å³ per atom, 2.46 g/cm³", "Neighbours: Li has 4 O (2 at 2.00, 1 at 2.01 and 1 at 2.11 Å) [LiO₄, with angles of 93 to 141°; 2 more O at 2.78 to 2.85 Å]. B1 and B2 have 3 O at 1.35 to 1.40 Å. B3 has 4 O (1 at 1.46, 1 at 1.47 and 2 at 1.49 Å). O1, O3, O4 and O5 have 2 B at 1.36 to 1.49 Å (118 to 125° apart) and 1 Li at 2.00 to 2.11 Å. O2 has 2 B at 1.35 and 1.46 Å (124° apart). The shortest Li–Li distance is 3.12 Å.", "Formation energy: −2.478 eV per atom, from bcc Li (space group Im-3m), α-rhombohedral B (space group R-3m) and O₂ molecules.", "Magnetism: no moments survive from a start with parallel spins.", "Band gap (PBEsol): 6.36 eV, direct, at Γ."]}, "run_times": {"this_calculation": ["The learned potential PET-MAD, first guess at the structure, which DFT may not use (36 atoms): 16 s on 4 vCPUs (Intel Xeon).", "PBEsol single point, 2 runs (36 atoms): 18 s (120 k-points) and 32 s (45 k-points, spin-polarised) on 4 vCPUs (AMD EPYC).", "PBEsol relaxation (36 atoms, 45 k-points, 7 steps): 20 s on 16 vCPUs (AMD EPYC).", "PBEsol single point with band energies (36 atoms, 45 k-points, bands at 64 k-points): 15 s on 16 vCPUs (AMD EPYC).", "PBEsol single point with band energies, 2 runs (36 atoms, 45 k-points): 20 s (bands at 8 k-points) and 21 s (bands at 22 k-points) on 4 vCPUs (AMD EPYC).", "Together these used 16 vCPU-minutes."]}}